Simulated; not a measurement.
{"step": "SiCl3OCH(CH3)2* → SiCl2OCH(CH3)2* + Cl*", "face": "Ti₅Si₃(0001)", "about": "Part of a network of reactions for the thermal atomic layer deposition of Ti5Si3 on itself. The slab was cut from the crystal at rev-vdW-DF2's lattice (a = 7.444, c = 5.105 Å), and is 7.7 Å thick, with its lowest 53% of atoms held and Si and Ti outermost. In rev-vdW-DF2 it had the lowest surface energy of 13 endings of 3 low-index faces that aren't polar, each in its smallest cell, at chemical potentials midway between those of the film's equilibria with its two neighbouring solids. It's a magnet in rev-vdW-DF2, with up to 0.3 μB on an atom, and the learned potentials that proposed its structures take no spin. In rev-vdW-DF2's tests of this slab with Cl, CO and an adatom, a finer k-mesh than the energies' moved an energy of adsorption by up to 0.005 eV (0.2%), and more held layers by 0.08 eV (3.8%), where the percentages are of those energies' mean size. The moments lie in the slab's held underside, and the calculated crystal has none. They vary by a few μB a cell with the method and the k-mesh, at little cost in energy. r²SCAN+rVV10 would make the clean slab a stronger magnet, and 10 meV an atom lower than without spin, but that state isn't used.", "method": "Plane-wave PAW DFT in our DFT code. rev-vdW-DF2 made the structures and vibrations, from starts that learned potentials proposed, and r²SCAN+rVV10, optB88-vdW and RPBE are single points on those structures. optB88-vdW is close kin to rev-vdW-DF2, so their agreement shows little, and RPBE has no dispersion, so it binds large fragments too weakly. A star marks what is adsorbed. Each fragment is alone in its cell on a clean face, where a film that grows is crowded and rough. Energies are electronic, with no zero-point energy unless they say so. The slab is Ti54Si36, with its lowest 48 atoms held, in a cell of 1.44 nm² by 27.5 Å, with a dipole correction. Its k-mesh is 2×2 shifted for structures and 3×3 shifted for energies, which are extrapolated from a Gaussian smearing of 0.2 eV. Each energy had a search for lower electronic states. rev-vdW-DF2's also tested for a magnet, and the other methods have spin only where it found one. Wavenumbers are with the slab held still, so by the reduced mass the stretch of a bond to one of its atoms is too low, by up to about half where that atom is much the lighter. Reactants and products are each at their lowest found, and apart, from runs that aren't among those timed here. For a metal complex that any cycle doses, a whole silane, H2, O2, O3 and N2O, that is only among the forms in which it lands from the gas. Free molecules and solids were relaxed in rev-vdW-DF2 too, in cells and meshes of their own, and each method has one cutoff for them and the slab. Atoms count as bonded within 1.22 times the sum of their covalent radii plus 0.1 Å, and hollows of different stacking aren't told apart.", "search": "The learned potential PET-MAD began 18 scans and 40 guesses with the bonds half made, and refined the lowest, which it also tried at 24 other places. Another learned potential climbed from 32 copies of the lowest tops. DFT tried 2 of the lowest paths, and a lower one may exist. Moves between sites and conformers are taken to be faster than the step. One calculator jumped between all these structures, which is the likely cause of any warning on its trajectory's energy.", "known_errors": ["Against 15 barriers of small molecules on Ru, Rh, Ir and NiAl, derived from measurements (three are those of functionals that match molecular beams, one of them RPBE), the mean absolute error was 0.41 eV (46% of the mean size) in rev-vdW-DF2, 0.50 (55%) in r²SCAN+rVV10, 0.35 (39%) in optB88-vdW and 0.16 (18%) in RPBE. On average rev-vdW-DF2 put the 7 from the gas 0.56 eV (77%) too low, the 5 splittings on the surface 0.29 eV (31%) too low and the 3 recombinations 0.28 eV (22%) too high. In rev-vdW-DF2, 29 differences between them of over 0.2 eV (0.87 on average) were 58% off, and 86% had the right sign. So rev-vdW-DF2 missed our pass mark (0.2 eV and 25%, with differences under 50% off and 85% right in sign). RPBE met it. Trends between faces are barely tested. No measured case had a halogen, a precursor or a large ligand, or was on Mo or a silicide.", "A random 162 steps were searched again on PET-MAD alone, about three times as hard and from another seed. In rev-vdW-DF2 its top was over 0.1 eV lower (about 14% of a typical barrier) in 24, and that much higher in 11. Only 10 of the lower ones were converged saddles that lead to the products, and those were at most 0.5 eV lower.", "As a test of the program alone, VASP made r²SCAN+rVV10 single points on the same structures for 1099 steps of smaller fragments without spin. Its barriers differed from our DFT code's by a mean 0.004 eV (0.6% of their mean size), and by at most 0.03."], "top_above_the_reactants_eV": {"rev-vdW-DF2": -0.03, "r²SCAN+rVV10": 0.07, "optB88-vdW": -0.02, "RPBE": -0.04, "range": "0.11 eV, of values near zero (0.10 eV without RPBE)"}, "top_above_the_free_molecule_eV": {"rev-vdW-DF2": -2.59, "r²SCAN+rVV10": -2.47, "optB88-vdW": -2.63, "RPBE": -0.84, "range": "1.79 eV, 84% of their mean size (0.16 eV without RPBE)", "signs": "agree"}, "reaction_energy_eV": {"rev-vdW-DF2": -2.31, "r²SCAN+rVV10": -2.49, "optB88-vdW": -2.25, "RPBE": -2.13, "range": "0.36 eV, 16% of their mean size (0.24 eV without RPBE)", "signs": "agree"}, "rates": {"about": "By transition-state theory, at kT/h over the highest in free energy of the top and the two sides, with no tunnelling, diffusion or count of equivalent paths. Where two fragments meet, a constant is per site, and is to be multiplied by both coverages. The adsorbate's atoms vibrate harmonically on a rigid slab, with imaginary modes and those under 50 cm⁻¹ raised to that, which understates the entropy of what is loosely bound.", "°C": [200, 300, 400], "forward": {"rev-vdW-DF2_zero_point_change_to_the_top_eV": -0.01, "rev-vdW-DF2_prefactor_over_the_top_at_300_°C_per_s": "3.1e+12", "log10_rate_constant_per_s": {"rev-vdW-DF2": [12.8, 12.8, 12.8], "r²SCAN+rVV10": [11.8, 11.9, 12.0], "optB88-vdW": [12.8, 12.7, 12.7], "RPBE": [13.0, 13.0, 12.9], "range": [1.2, 1.1, 0.9], "range_without_RPBE": [1.0, 0.9, 0.8]}}, "backward": {"rev-vdW-DF2_zero_point_change_to_the_top_eV": -0.02, "rev-vdW-DF2_prefactor_over_the_top_at_300_°C_per_s": "1.3e+13", "log10_rate_constant_per_s": {"rev-vdW-DF2": [-11.0, -6.8, -3.8], "r²SCAN+rVV10": [-14.0, -9.2, -5.9], "optB88-vdW": [-10.5, -6.3, -3.4], "RPBE": [-9.0, -5.0, -2.3], "range": [5.0, 4.2, 3.6], "range_without_RPBE": [3.5, 2.9, 2.5]}}, "from_the_gas": {"about": "Of an ideal gas that is trapped at every collision, and then either leaves or takes this step, on 15 sites a nm².", "collisions_per_site_and_s_at_10_Pa": [5800.0, 5300.0, 4900.0], "log10_chance_per_collision": {"rev-vdW-DF2": [0.0, 0.0, 0.0], "r²SCAN+rVV10": [0.0, 0.0, 0.0], "optB88-vdW": [0.0, 0.0, 0.0], "RPBE": [0.0, 0.0, -0.1], "range": [0.0, 0.0, 0.1], "range_without_RPBE": [0.0, 0.0, 0.0]}}}, "in_rev-vdW-DF2": {"apart": {"SiCl3OCH(CH3)2*": "O to 1 Ti; Si to 3 Ti; Cl to 1 Ti (×2)", "SiCl2OCH(CH3)2*": "O to 1 Ti; Si to 3 Ti; Cl to 1 Ti (×2)", "Cl*": "Cl to 3 Ti"}, "along_the_path": {"before": {"eV_against_the_top_on_the_structures_mesh": -0.06, "parting_Si12–Cl14_Å": 2.96, "bonded": "Si to 1 Si and 1 Ti; Cl to 1 Ti (×2); Cl to 3 Ti"}, "top": {"eV_against_the_top_on_the_structures_mesh": 0.0, "parting_Si12–Cl14_Å": 2.99, "bonded": "Si to 1 Si and 1 Ti; Cl to 1 Ti (×2); Cl to 3 Ti"}, "after": {"eV_against_the_top_on_the_structures_mesh": -2.42, "parting_Si12–Cl14_Å": 4.75, "bonded": "O to 1 Ti; Si to 2 Si and 2 Ti; Cl to 1 Ti; Cl to 3 Ti (×2)"}}, "at_the_top": {"bonds_to_the_slab_Å": {"Si12–Ti(s)": [2.63], "Si12–Si(s)": [2.67], "Cl13–Ti(s)": [2.41], "Cl14–Ti(s)": [2.38, 2.51, 2.62], "Cl15–Ti(s)": [2.54]}, "own_bonds_Å": {"C1–C5": 1.52, "C5–C7": 1.52, "C5–O11": 1.46, "O11–Si12": 1.64, "Si12–Cl15": 2.23}, "bader_charge_e": -1.39, "bader_charges_e": {"C1": 0.04, "C5": 0.47, "C7": 0.02, "O11": -1.34, "Si12": 1.42, "Cl13": -0.62, "Cl14": -0.71, "Cl15": -0.71}, "work_function_eV": {"clean": 4.54, "with_it": 4.41}, "d_band_centre_of_the_bonded_atoms_when_clean_eV": 0.95, "moment_of_the_cell_μB": {"clean": 2.07, "with_it": 2.42}, "largest_move_of_a_slab_atom_Å": 0.39, "wavenumbers_cm-1": "105i 40 59 66 67 91 96 117 133 148 168 181 202 226 228 241 269 279 346 366 411 458 686 867 905 920 991 1087 1128 1156 1312 1329 1353 1368 1427 1430 1441 1455 2932 2937 2953 3002 3013 3023 3031", "structure_Å": "C1 0.00 0.00 5.87; H2 0.24 -0.89 6.47; H3 0.71 0.80 6.13; H4 -1.02 0.33 6.12; C5 0.10 -0.33 4.39; H6 -0.62 -1.12 4.14; C7 1.50 -0.76 3.97; H8 2.22 0.06 4.16; H9 1.54 -1.02 2.90; H10 1.82 -1.64 4.55; O11 -0.29 0.87 3.67; Si12 -0.63 1.09 2.08; Cl13 -3.35 0.54 2.40; Cl14 -1.46 -1.73 1.55; Cl15 -1.17 3.23 2.37; Ti(s) -0.02 -0.39 -0.01; Si(s) -1.64 1.53 -0.36; Ti(s) -3.25 -0.40 0.18; Ti(s) -1.60 -3.27 -0.26; Ti(s) -1.58 4.09 0.02"}}, "notes": ["Past the top further bonds part, to give SiOCH(CH3)2* + 3 Cl*, so the path doesn't end at the equation's products, and any backward rate follows only from detailed balance.", "In RPBE the top lies below the reactants or the products, so the barrier is only the rise to the higher of those."], "doubts": ["Some of these results are doubtful; see the notes after them."], "notes_on_the_results": {"doubts": ["SiCl3OCH(CH3)2* has no spin in r²SCAN+rVV10, which would make the slab a stronger magnet. Its energy includes rev-vdW-DF2's change with spin less the clean slab's, of -0.01 eV.", "SiCl3OCH(CH3)2* had the program's warning on its electronic state: unconfirmed state.", "SiCl2OCH(CH3)2* has no spin in r²SCAN+rVV10, which would make the slab a stronger magnet. Its energy includes rev-vdW-DF2's change with spin less the clean slab's, of -0.01 eV.", "SiCl2OCH(CH3)2* had the program's warning on its electronic state: unconfirmed state.", "Cl* has no spin in r²SCAN+rVV10, which would make the slab a stronger magnet. Its energy includes rev-vdW-DF2's change with spin less the clean slab's, of -0.03 eV.", "Cl* had the program's warning on its electronic state: unconfirmed state.", "The top has no spin in r²SCAN+rVV10, which would make the slab a stronger magnet. Its energy includes rev-vdW-DF2's change with spin less the clean slab's, of -0.02 eV.", "The top had the program's warning on its electronic state: unconfirmed state."]}, "run_times": ["a search for a fragment's poses with the learned potential PET-MAD (105 atoms): 1,519 s on 16 vCPUs (AMD EPYC).", "a search for a step's saddles with the learned potential PET-MAD (105 atoms): 2,565 s on 16 vCPUs (Intel Xeon).", "rev-vdW-DF2 search for a saddle and its ends in our DFT code, with the learned potential PET-MAD choosing the steps, 4 runs (105 atoms): 1,288 to 14,212 s each on 16 vCPUs (AMD EPYC, Intel Xeon).", "rev-vdW-DF2 relaxation of a slab in our DFT code (90 atoms): 360 s on 16 vCPUs (AMD EPYC).", "rev-vdW-DF2 single point on a slab in our DFT code, with a search for lower electronic states, 4 runs (90 to 105 atoms): 75 to 3,225 s each on 16 vCPUs (AMD EPYC, Intel Xeon).", "r²SCAN+rVV10 single point on a slab in our DFT code, with a search for lower electronic states, 2 runs (90 to 105 atoms): 168 to 510 s each on 16 vCPUs (AMD EPYC, Intel Xeon).", "optB88-vdW single point on a slab in our DFT code, with a search for lower electronic states (90 atoms): 2,312 s on 16 vCPUs (Intel Xeon).", "RPBE single point on a slab in our DFT code, with a search for lower electronic states (90 atoms): 973 s on 16 vCPUs (AMD EPYC).", "searches for saddles and their ends with a learned potential, and not DFT (105 atoms): 49 s on one shared H100.", "rev-vdW-DF2 single point on a slab in our DFT code, with a search for lower electronic states (105 atoms): 1,081 s on 32 vCPUs (AMD EPYC).", "optB88-vdW single point on a slab in our DFT code, with a search for lower electronic states (105 atoms): 652 s on 32 vCPUs (AMD EPYC).", "RPBE single point on a slab in our DFT code, with a search for lower electronic states (105 atoms): 394 s on 32 vCPUs (AMD EPYC).", "rev-vdW-DF2 force constants of an adsorbate by finite differences in our DFT code, 3 runs (105 atoms): 1,451 to 2,295 s each on 16 vCPUs (AMD EPYC, Intel Xeon)."]}